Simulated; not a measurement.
{"formula": "YFe2CmO6", "space_group": "Pmc2_1", "property": "orbital make-up of the electronic states", "method": {"name": "r²SCAN+U (U = 2.5 eV on Fe), with Löwdin's projections of the states", "program": "our DFT code", "known_error": "In our tests on eleven compounds of Cr to Ni, VASP's U, which acts on other orbitals than our DFT code's, gave the d states 1 to 9 points more of the valence edge, in one made the lowest empty state another band's, and moved the d states' centre up by up to 0.4 eV and the anion's p down by up to 0.6 in the five where those were compared, while another choice of orbitals often changes a share by 10 to 60% of itself."}, "notes": ["Our DFT code projects the states on free atoms' orbitals, made orthogonal by Löwdin's method, and our own script averages over energy, so counts and shares are approximate.", "A shell's centre is the mean energy of the middle 80% of its filled states, over all its element's atoms, and its marks are the means around their 10% and 90% points. Its count includes its share of the bonds, so a formally empty shell has one too.", "What a shell has below the lowest energy that is counted, as in the 2s bands of N, O and F, is left out, so its count can be short.", "Energies are from the valence-band top, and states are counted down to −12 eV. A shell may have gaps between its marks, so its centre is a mean and needn't be a level. Weight in a distant band can pull a mark far out, and the centre too.", "The U lowers the filled states of the shell that it acts on and raises the empty ones, so these figures depend on its size.", "In reality the 5f states of Cm are much changed by spin–orbit coupling and by correlation, which are left out, so their figures are only a rough guide.", "The shares of the highest filled and the lowest empty state are means over any states that are degenerate with them. Those within 0.3 eV can differ, since a flatter band nearby can outweigh that state.", "The rest of the states lies in shells that aren't named, such as most elements' outer s, or in no orbital, as between the atoms. Most metals' empty p shells aren't projected on, so their neighbours' counts and shares take in part of that weight.", "The d shells of Y and Cm are wide enough to take in part of the neighbours' states, so their weight in the filled states can be too high.", "The remaining notes are on the crystal's structure and ground state.", "Nearly all the compounds of Cm from which the hull is built are copies of like elements' compounds, so a missing competing phase is likelier than usual.", "In our tests on oxides, the gap in r²SCAN with a U missed measured ones by 0.5 eV on average, and was about as often too wide as too narrow.", "With spin–orbit coupling a gap in r²SCAN+U is usually too narrow, so it needn't be nearer the real one than the gap without.", "r²SCAN+U can choose the wrong magnetic order, or give one to a crystal that really has none."], "structure": {"cell": {"a": 7.704, "b": 5.347, "c": 5.618}, "sites": [["Y", "2a", 0, 0.233, 0], ["Fe", "4c", 0.2456, 0.2511, 0.4342], ["Cm", "2b", 0.5, 0.2665, 0.8726], ["O", "2a", 0, 0.3624, 0.3919], ["O", "2b", 0.5, 0.1553, 0.4603], ["O", "4c", 0.1898, 0.0524, 0.7338], ["O", "4c", 0.2976, 0.4457, 0.131]], "relaxed_in": "r²SCAN+U (U = 2.5 eV on Fe)", "starting_structure": "a guess, made by putting other elements into another crystal's structure, with its cell estimated from like compounds, by learned potentials and a fit to DFT's volumes"}, "values": {"filled_shells": {"Y 4d": {"electrons_per_atom": 1.2, "centre_eV": -3.2, "lower_mark_eV": -5.4, "upper_mark_eV": -1.5}, "Fe 3d": {"electrons_per_atom": 5.7, "centre_eV": -5.6, "lower_mark_eV": -6.7, "upper_mark_eV": -1.7}, "Cm 6d": {"electrons_per_atom": 1.2, "centre_eV": -3.26, "lower_mark_eV": -5.5, "upper_mark_eV": -1.2}, "Cm 5f": {"electrons_per_atom": 7.1, "centre_eV": -0.77, "lower_mark_eV": -2.2, "upper_mark_eV": -0.2}, "O 2p": {"electrons_per_atom": 5.0, "centre_eV": -2.66, "lower_mark_eV": -5.2, "upper_mark_eV": -0.7}}, "shares_within_0.3_eV_of_the_valence_band_top_percent": {"Cm 5f": 46, "O 2p": 43, "Fe 3d": 6, "Cm 6d": 1, "the rest": 2}, "shares_within_0.3_eV_of_the_conduction_band_bottom_percent": {"Fe 3d": 87, "O 2p": 8, "Cm 5f": 1, "Y 4d": 1, "Cm 6d": 1, "the rest": 1}, "shares_of_the_highest_filled_state_percent": {"O 2p": 48, "Cm 5f": 43, "Fe 3d": 6, "Y 4d": 1, "Cm 6d": 1, "the rest": 2}, "shares_of_the_lowest_empty_state_percent": {"Fe 3d": 84, "O 2p": 6, "Y 4d": 3, "Cm 6d": 3, "Cm 5f": 1, "the rest": 2}}, "ground_state": {"method": "r²SCAN+U", "program": "our DFT code", "energy_above_hull_meV_per_atom": 3, "magnetic_order": "antiferromagnetic"}, "run_times": {"this_property": ["Our DFT code, r²SCAN+U single point with density of states (20 atoms, 100 k-points, 880-point k-mesh for the density of states, spin-polarised): 7.2 min on 16 vCPUs (AMD EPYC)."]}}